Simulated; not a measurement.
{"formula": "EuRuGe", "space_group": "P4/nmm", "property": "optical response and colour of a metal", "method": {"name": "r²SCAN", "program": "dft", "known_error": "In our tests on 21 metals, its reflectance near 633 nm missed the measured one by 4 percentage points in the median, but by 19 to 28 in copper, TiN and AuAl₂, and in an earlier test by 38 in VN."}, "notes": ["The spectrum is that of independent particles, without local fields or spin–orbit coupling. The free electrons' damping isn't calculated, but taken as 0.1 eV. The transitions between bands are smeared by 0.1 eV, and their lifetimes, which would smooth peaks and dips, are left out.", "A reflectance is a flat surface's at normal incidence, and the colour is that of its mirror reflection in daylight. They and ε are means over polarisations. The film is free-standing and has that mean ε, and the sunlight is AM1.5G. The sphere is far smaller than the wavelength, and a value for a range is a mean over photon energy.", "These are the figures of the magnetic order that is given, and can change much with that order. The plasma energy and colour can be far off if the moments are false. r²SCAN misplaces the f levels of Eu, so the transitions from or to them are unreliable.", "The lowest plasmon is taken as the first energy at which ε₁ rises through zero with an ε₂ under 2, or under 5 if that zero is sharp. The strongest peak of energy loss can lie far higher. Over 8 eV ε₁ often grazes zero, so the plasmon can be many eV wide, and another zero could have counted. Its energy hasn't been tested against measurement.", "The remaining notes are on the crystal's structure and ground state.", "r²SCAN puts Eu's filled 4f levels too high, which narrows the gap of a compound of divalent Eu or closes it, and its volume can be 5% too small.", "r²SCAN can choose the wrong magnetic order in a metal."], "values": {"unscreened_plasma_energy_of_free_electrons_eV": 1.93, "least_unscreened_plasma_energy_over_polarisations_eV": 1.71, "polarisation_of_plasmon_and_onset": "across c", "lowest_plasmon_eV": 14.42, "interband_onset_eV": null, "reflectance_percent": {"450 nm": 43, "550 nm": 41, "633 nm": 47, "650 nm": 48}, "permittivity_at_633_nm": {"ε1": 1.1, "ε2": 14}, "interband_ε2": {"0.5 eV": 34, "0.75 eV": 17, "1 eV": 18, "1.25 eV": 27, "1.5 eV": 24, "2 eV": 14, "3 eV": 11, "5 eV": 8.1}, "colour_CIELAB": {"L*": 71, "a*": 4, "b*": -1, "C*": 4}, "sunlight_absorbed_by_an_opaque_piece_percent": 51, "daylight_through_a_10_nm_film_percent": 33, "width_of_hyperbolic_range_eV": 0.0, "absorption_of_a_small_sphere_in_water_um2_per_um3": {"400 to 700 nm": 17, "700 to 1350 nm": 5.0}, "mean_interband_ε2_from_800_to_2500_nm": 22}, "structure": {"origin_choice": 2, "cell": {"a": 4.34, "c": 6.837}, "sites": [["Eu", "2c", 0.25, 0.25, 0.3183], ["Ru", "2a", 0.75, 0.25, 0], ["Ge", "2c", 0.25, 0.25, 0.8213]], "relaxed_in": "r²SCAN", "starting_structure": "a calculated one from the Open Quantum Materials Database"}, "ground_state": {"method": "r²SCAN", "program": "dft", "energy_above_hull_meV_per_atom": 0, "magnetic_order": "ferromagnetic"}, "notes_on_the_results": {"notes": ["The free electrons' plasma energy is 1.93 eV (2.0 across c and 1.7 along c). The plasmon is given for light polarised across c, where the crystal conducts best. That polarisation's ε₁ first rises through zero at 0.56 eV, but with an ε₂ of 30 that is too damped to count as a plasmon. The lowest zero that is sharp, or has little loss, is the plasmon at 14.42 eV.", "Up to 8 eV, the mean ε₂ of the transitions between bands has local peaks of 27 at 1.3 eV and 9.1 at 4.2 eV. For light polarised across c, the ε₂ of the transitions between bands is already over 1 at 0.3 eV, the lowest energy that is looked at, so no onset is given. A clear window, in which it stays under 1 just above the plasmon, is looked for only where the plasmon lies under 5 eV.", "At 633 nm, by axis, ε is 1.9 + 16i across c and −0.53 + 10i along c. Depending on the polarisation, it reflects 48% across c and 43% along c, a contrast of 5 points.", "The absorption of a small sphere of it in water has no strong, clear peak between 0.5 and 5 eV, but rises to 52 μm² per μm³ by 5 eV. The sphere's plasmon needs ε₁ near −3.5 and a small ε₂.", "From 5.12 eV to 6.96 eV, ε₁ is negative for one polarisation and positive for another, and that is the widest of several such stretches. But to count as hyperbolic it has to be larger in size than ε₂ in both, and no such range is 0.05 eV wide. Within that stretch it comes nearest at 6.40 eV, where ε is 1.0 + 5.5i across c and −1.1 + 6.3i along c."]}, "run_times": {"this_property": ["r²SCAN single point with independent-particle optics (6 atoms, 640 k-points, 320-point k-mesh for the optics, 128 bands, k·p interpolation between the k-points, spin-polarised): 2.4 min on 4 vCPUs (Intel Xeon)."]}}